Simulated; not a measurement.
{"formula": "V2O3F3", "space_group": "P1", "property": "a calculation that gave no result", "of": {"calculation": "a slab", "settings": {"faces": 3, "most_electrons": 3000, "hybrid_electrons": 1650, "states": true, "thickness": 12, "hybrid": true}, "face": "(-1 1 1)"}, "method": {"name": "a slab, for the crystal as relaxed in r²SCAN+U (U = 1 eV on V)", "program": "dft"}, "notes": ["The remaining notes are on the crystal's structure and ground state.", "r²SCAN+U can choose the wrong magnetic order, or give one to a crystal that really has none.", "A U can give moments to a compound with one d electron that really has none, as it does the metal SrVO₃, and VO₂, whose ions really pair."], "caution": "Some of these results are doubtful; see the notes after them.", "structure": {"cell": {"a": 5.115, "b": 5.159, "c": 12.969, "alpha": 90.03, "beta": 90.36, "gamma": 119.58}, "sites": [["V", "1a", 0, 0, 0], ["V", "1a", 0.0187, 0.002, 0.4947], ["V", "1a", 0.3248, 0.6355, 0.8377], ["V", "1a", 0.3983, 0.6667, 0.3248], ["V", "1a", 0.7056, 0.3033, 0.655], ["V", "1a", 0.7373, 0.3437, 0.172], ["O", "1a", 0.0195, 0.4374, 0.2545], ["O", "1a", 0.0618, 0.5898, 0.7571], ["O", "1a", 0.1563, 0.3508, 0.9184], ["O", "1a", 0.3949, 0.1112, 0.5905], ["O", "1a", 0.5962, 0.5869, 0.246], ["O", "1a", 0.7295, 0.9159, 0.4186], ["O", "1a", 0.7409, 0.7885, 0.9186], ["O", "1a", 0.8172, 0.0989, 0.0829], ["O", "1a", 0.9518, 0.2473, 0.5897], ["F", "1a", 0.1527, 0.758, 0.4256], ["F", "1a", 0.3123, 0.9247, 0.9209], ["F", "1a", 0.311, 0.3419, 0.4198], ["F", "1a", 0.4012, 0.2574, 0.0816], ["F", "1a", 0.4422, 0.0114, 0.2521], ["F", "1a", 0.4932, 0.4619, 0.7548], ["F", "1a", 0.6331, 0.03, 0.7586], ["F", "1a", 0.8069, 0.6765, 0.5922], ["F", "1a", 0.985, 0.6836, 0.0815]], "relaxed_in": "r²SCAN+U (U = 1 eV on V)", "starting_structure": "a calculated one from the Materials Project"}, "ground_state": {"method": "r²SCAN+U", "program": "dft", "energy_above_hull_meV_per_atom": 11, "magnetic_order": "antiferromagnetic"}, "notes_on_the_results": {"notes": ["Those differ slightly, which adds to the error of any difference between the runs, and can by itself fail a check.", "The slab of (-1 1 1) gave no values. A run needed more time or memory than it was given.", "The remaining notes are on the crystal's structure and ground state.", "Another structure of this formula, one built by analogy in space group P-1, is large and not calculated here, and lies about 6 meV per atom below the crystal by learned potentials' estimate. The estimate rests on a structure that a learned potential relaxed, and DFT didn't."]}, "run_times": {"this_calculation": ["The learned potential PET-OMat, first guess at the structure, which DFT may not use (48 atoms): 12 s on 4 vCPUs (Intel Xeon).", "The learned potential PET-OMat, screening and relaxations of candidate slabs, 8 runs: from 8 s (at most 96 atoms) to 27 min (at most 200 atoms, 13 faces) on 16 vCPUs (AMD EPYC), summing to 60 min.", "r²SCAN+U single point, 11 runs (spin-polarised): from 22 s (48 atoms, 24 k-points) to 11 min (48 atoms, 396 k-points) on 16 vCPUs, summing to 48 min.", "r²SCAN+U single point, 2 runs (spin-polarised, cell with vacuum): 18 min (96 atoms, 77 k-points) and 91 min (240 atoms, 22 k-points) on 32 vCPUs.", "r²SCAN+U single point, with its SCF unconverged, 4 runs (spin-polarised, cell with vacuum): from 70 min (240 atoms, 4 k-points) to 4.6 h (96 atoms, 77 k-points) on 32 vCPUs, summing to 10 h.", "r²SCAN+U single point, out of memory, 4 runs (spin-polarised, cell with vacuum): from 24 s (96 atoms, 77 k-points) to 50 s (240 atoms, 4 k-points) on 32 vCPUs (Intel Xeon), summing to 2.5 min.", "r²SCAN+U single point, 6 runs (spin-polarised, cell with vacuum): from 37 min (144 atoms, 8 k-points) to 3.6 h (144 atoms, 44 k-points) on 32 vCPUs, summing to 11 h.", "r²SCAN+U single point with band energies (48 atoms, 16 k-points, bands at 1 k-point, spin-polarised): 18 s on 16 vCPUs (AMD EPYC).", "HSE06 single point with band energies (48 atoms, 16 k-points, bands at 2 k-points, spin-polarised): 1.7 min on 32 vCPUs (AMD EPYC).", "Together these used 750 vCPU-hours."]}}